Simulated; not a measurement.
{"formula": "InNbO4", "space_group": "P2/c", "property": "the elastic constants, and the bulk, shear and Young's moduli, in a hybrid", "method": {"name": "small strains in a hybrid, starting from the crystal as relaxed in r²SCAN0", "program": "dft", "run_in": "r²SCAN0", "as_run": ["The DFT code strained the relaxed crystal in r²SCAN0. Its stresses are corrected for a coarse k-mesh by runs of r²SCAN."], "in_general": "The crystal is strained slightly along each independent direction, in the hybrid that relaxed it and its own magnetic order. Each cell's atoms are relaxed on a coarse k-mesh, and r²SCAN's change of stress on a fine one corrects for that, except in a magnetic or correlated insulator, or where a strain nearly closes r²SCAN's gap. The moduli are Hill's means at 0 K. The DFT code relaxes the crystal and each strained cell's atoms, and gives the stresses. Our own scripts combine them and fit the constants."}, "notes": ["The DFT code strained the relaxed crystal in r²SCAN0. Its stresses are corrected for a coarse k-mesh by runs of r²SCAN."], "values": {"bulk_modulus_in_GPa": 199, "shear_modulus_in_GPa": 75, "Young's_modulus_in_GPa": 200}, "structure": {"cell": {"a": 4.827, "b": 5.749, "c": 5.118, "beta": 91.09}, "sites": [["In", "2e", 0, 0.1814, 0.25], ["Nb", "2f", 0.5, 0.6784, 0.25], ["O", "4g", 0.2402, 0.1192, 0.5986], ["O", "4g", 0.2855, 0.3969, 0.0614]], "relaxed_in": "r²SCAN0", "starting_structure": "a measured one from the Crystallography Open Database"}, "notes_on_the_results": {"notes": ["Elastic constants in GPa (atoms relaxed under strains of about 1%, x along a and y in the plane of a and b): C₁₁ = 296, C₁₂ = 164, C₁₃ = 169, C₂₂ = 270, C₂₃ = 123, C₃₃ = 324, C₄₄ = 76.9, C₅₅ = 102, C₆₆ = 66.6, C₁₅ = 0.7, C₂₅ = −10.4, C₃₅ = 20.3, C₄₆ = −16.0.", "A polycrystal, by Hill's mean: bulk modulus 199 GPa, shear modulus 75.2 GPa, Young's modulus 200 GPa, Poisson's ratio 0.33.", "Held at r²SCAN0's lattice and not its own, and with its atoms relaxed, r²SCAN gives a bulk modulus of 195 GPa and a shear modulus of 70.3 GPa."]}, "run_times": {"this_calculation": ["r²SCAN relaxation in a fixed cell for the elastic constants, 9 runs (12 atoms, 150 k-points): from 8 s (5 steps) to 17 s (6 steps) on 16 vCPUs, summing to 1.9 min.", "r²SCAN0 relaxation in a fixed cell for the elastic constants, 8 runs (12 atoms, 24 k-points): from 10 s (4 steps) to 26 s (5 steps) on 16 vCPUs, summing to 2.0 min.", "r²SCAN single point for the elastic constants, 16 runs (12 atoms): from 3 s (24 k-points) to 16 s (150 k-points) on 4 vCPUs (AMD EPYC), summing to 2.2 min.", "Together these used 72 vCPU-minutes."]}}